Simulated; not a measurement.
{"molecule": "MoCp(NO)", "what": "How (cyclopentadienyl)(nitrosyl)molybdenum ionises, takes up an electron and breaks into ions, in the gas", "formula": "C5H5MoNO", "ligands": {"Cp": "cyclopentadienyl", "NO": "nitrosyl"}, "about": "Each species is calculated as one molecule in vacuum, in its lowest form found. Molecules are chosen to fill series, and some have never been made.", "series": ["The ions of Mo(NO)X, in the gas", "The ions of MoCp(CO)ₙ(NO), in the gas", "Ions by the loss of X from Mo(NO)X, in the gas", "Ions by the loss of Cp from MoCp(CO)ₙ(NO), in the gas", "Ions by the loss of NO from Mo(NO)X, in the gas", "Ions by the loss of NO from MoCp(CO)ₙ(NO), in the gas"], "method": {"program": "PySCF 2.15.1, with density fitting. Our own code converges most of its orbitals, by direct minimisation, moves the atoms, and does some of its sums in a faster order.", "structures": "Relaxed in ωB97X-D3(BJ) and def2-TZVP (def2-SVP on C and H past 12 atoms), with core potentials beyond Kr, and with diffuse s and p functions for an anion. Differences of its forces gave the harmonic vibrations. Hirshfeld's charges and spins rest on spherical, spin-restricted Hartree–Fock atoms in their ground configurations, with fractional fillings.", "search": "A neutral's shapes, conformers and spins were searched with the learned potential OrbMol-v2, and then with DFT. Each ion was relaxed in its likely spins, first in def2-SVP, from the neutral's structure, from forms that the potential proposed and, with up to 8 atoms, from stretched and bent ones. It's the lowest form that any start reached, even if its bonds changed. Other isomers weren't searched for, and may lie lower.", "energies": "Differences of single points on those structures, with all electrons and scalar relativity (X2C), in x2c-TZVPPall with diffuse s, p and d functions (on H, x2c-TZVPall with a diffuse s). Each electronic state is the lowest found in ωB97X-D3(BJ), and the other methods start from it. Open shells are unrestricted, and so is a singlet where that was found to lower it. The main method is ωB97M-V, whose VV10 term is added after convergence, and B2GP-PLYP is a double hybrid. Each species has the spin that is lowest in ωB97M-V, unless all three other functionals put another lower. PBE0, and r²SCAN more so, tend to spread a hole or an extra electron too widely, which makes such ions too stable. An anion counts only if it holds its electron, in ωB97M-V and at its own structure, since the energy of one that doesn't depends on the basis.", "CCSD(T)": "On BHandHLYP's determinant of the same state, in x2c-QZVPPall with diffuse s to f functions (on H, x2c-TZVPPall with diffuse s and p). The empty orbitals are cut to the natural ones with fillings over about 10⁻⁴, and MP2 adds the rest. The valence is correlated, with the outer core of groups 1 to 12 and the filled d shell of groups 13 and 14. It isn't extrapolated to a complete basis.", "shared_terms": "Every method's value includes the same spin–orbit shift, from two-component X2C with Boettger's screening, in a split-valence basis, with 30% exact and 70% non-collinear Slater exchange, whose spin part is scaled where a transition metal's spin would otherwise change. In tests that scaling itself lowered a state by up to 0.14 eV (2% of an ionisation energy), and which states had it isn't recorded. The shift can also miss much of a degenerate level's lowering, which matters most in small radicals of heavy metals. Adiabatic values and thresholds are for 0 K, with the same unscaled zero-point energies. Vertical ones have none. An affinity is positive where the anion lies below the neutral.", "neutrals_whose_search_was_refined_in_PBE0-D3(BJ)_in_dft": ["Cp", "NO"]}, "checks_against_measurements": ["On 24 measured vertical ionisation energies of transition metals' compounds (d⁰ and d¹⁰ halides and oxides, metallocenes and two carbonyls), ωB97M-V is off by a mean of 0.22 eV (2.3%), which passes the limit of 5% that was set beforehand, as do its trends. It had no case like this one, so this counts as unchecked.", "On 23 measured adiabatic ionisation energies of transition metals' compounds (small oxides, carbonyls, Cp compounds and three monofluorides), ωB97M-V is off by a mean of 0.22 eV (2.9%), which passes the limit of 5% that was set beforehand, as do its trends. It had no case like this one, so this counts as unchecked.", "On 36 measured adiabatic electron affinities of transition metals' compounds (mostly oxides and carbonyls, with only two halides), ωB97M-V is off by a mean of 0.20 eV (9.8%), which passes the limit of 12% that was set beforehand, as do its trends. It had no case like this one, so this counts as unchecked.", "On 14 measured vertical detachment energies (two thirds of them of metal halides' closed-shell anions), ωB97M-V is off by a mean of 0.13 eV (2.7%), but that is too few to judge. It gave no value for 1 more. Its mean signed error is -2.0%, and its largest is 0.22 eV. Its differences between related molecules are 17% off, and 5 of the 5 that are clearly not zero have the right sign. The other methods' mean errors are PBE0-D3(BJ) 11.1% on 14, r²SCAN-D4 15.0% on 14, B2GP-PLYP-D3(BJ) 5.4% on 14, CCSD(T) 1.2% on 14.", "On 16 measured thresholds of dissociative ionisation (of halomethanes, three hydrides and three carbonyls), ωB97M-V is off by a mean of 0.25 eV (2.1%), which passes the limit of 3% that was set beforehand, as do its trends. It had no case like this one, so this counts as unchecked.", "Vertical affinities and the other thresholds have no check of their own."], "check_of_the_search": "120 of these molecules, of up to 25 atoms, were drawn at random and calculated again from other starts, with twice the search. Of 63 main-group ones, 59 kept their ionisation energies and adiabatic affinity within 0.05 eV (about 0.5% of an ionisation energy), and in 1 a value changed by over 0.2 eV or only one search found the ion. Of 57 with a transition metal, 54 kept their ionisation energies and adiabatic affinity within 0.05 eV (about 0.5% of an ionisation energy), and in none a value changed by over 0.2 eV or only one search found the ion.", "check_in_a_second_code": "Psi4 1.11 repeated ωB97M-V's single points for 56 small molecules drawn at random, from its own first guess and with no search for the electronic state. Of 99 adiabatic ionisation energies and affinities, 88 agree within 0.02 eV (about 0.2% of an ionisation energy, or 1% of an affinity), and 9 differ by over 0.1 eV. In 8 of those Psi4's total energies are the higher, as they would be if it stopped in a higher state. The median difference is 0.3 meV. ", "doubts": ["Some of these results are doubtful; see the notes after them."], "ionisation": {"vertical_ionisation_energy": {"eV": {"ωB97M-V": 6.62, "PBE0-D3(BJ)": 6.63, "r²SCAN-D4": 6.61, "B2GP-PLYP-D3(BJ)": 6.58, "CCSD(T)": 6.74}, "agreement": "They agree on its sign, and span 0.16 eV (2% of ωB97M-V's).", "of_which_eV": {"spin–orbit": 0.0}}, "adiabatic_ionisation_energy": {"eV": {"ωB97M-V": 6.42, "PBE0-D3(BJ)": 6.41, "r²SCAN-D4": 6.4, "B2GP-PLYP-D3(BJ)": 6.39, "CCSD(T)": 6.48}, "agreement": "They agree on its sign, and span 0.09 eV (1% of ωB97M-V's).", "of_which_eV": {"zero-point": 0.03, "spin–orbit": 0.0}}, "the_ion's_relaxation_from_the_neutral's_structure_in_ωB97M-V_eV": -0.23, "the_orbital_that_is_emptied_in_ωB97M-V": {"percent_on": {"Mo 4d": 41, "C 2p": 24, "O 2p": 18, "N 2p": 12, "beyond the free atoms' filled and partly filled shells": 4}, "rms_radius_Å": 2.0, "without_that_electron_it_is_a": "doublet"}}, "attachment": {"vertical_electron_affinity": {"eV": {"ωB97M-V": 1.03, "PBE0-D3(BJ)": 1.07, "r²SCAN-D4": 1.13, "B2GP-PLYP-D3(BJ)": 1.12, "CCSD(T)": 1.23}, "agreement": "They agree on its sign, and span 0.20 eV (19% of ωB97M-V's).", "of_which_eV": {"spin–orbit": 0.0}}, "adiabatic_electron_affinity": {"eV": {"ωB97M-V": 1.32, "PBE0-D3(BJ)": 1.29, "r²SCAN-D4": 1.35, "B2GP-PLYP-D3(BJ)": 1.45, "CCSD(T)": 1.46}, "agreement": "They agree on its sign, and span 0.17 eV (13% of ωB97M-V's).", "of_which_eV": {"zero-point": 0.06, "spin–orbit": 0.0}}, "anion's_vertical_detachment_energy": {"eV": {"ωB97M-V": 1.6, "PBE0-D3(BJ)": 1.63, "r²SCAN-D4": 1.71, "B2GP-PLYP-D3(BJ)": 1.7, "CCSD(T)": 1.85}, "agreement": "They agree on its sign, and span 0.25 eV (16% of ωB97M-V's).", "of_which_eV": {"spin–orbit": 0.0}}, "the_ion's_relaxation_from_the_neutral's_structure_in_ωB97M-V_eV": -0.23, "the_extra_electron's_orbital_in_the_relaxed_anion_in_ωB97M-V": {"percent_on": {"Mo 5s": 32, "Mo 4d": 31, "O 2p": 12, "C 2p": 10, "N 2p": 8, "beyond the free atoms' filled and partly filled shells": 5}, "rms_radius_Å": 2.1, "without_that_electron_it_is_a": "triplet"}}, "breaking": {"a_threshold_is": "The least energy that an electron has to bring, for two parts at rest in their lowest forms. An ion can appear later than that, since no barrier or rate of breaking is calculated, and attachment happens only at the molecule's resonances, which aren't calculated either. A negative threshold means that the step gives out energy. To break a bond into neutrals or an ion pair, an electron usually has to excite the molecule first, which can take several eV more than the energy given. Only the breaks that are listed were calculated, and another, such as one within a ligand or the loss of H2 or HX, may need less.", "breaks": [{"parts": [{"species": "Mo(NO)", "name": "nitrosylmolybdenum", "spins": {"Mo(NO)": "quartet"}, "notes": ["Its ions weren't calculated here."]}, {"species": "Cp", "name": "cyclopentadienyl radical", "spins": {"Cp": "doublet", "Cp⁺": "triplet", "Cp⁻": "singlet"}, "in_ωB97M-V_eV": {"adiabatic ionisation energy": 8.32, "adiabatic electron affinity": 1.78}}], "thresholds": [{"bond dissociation energy at 0 K": "MoCp(NO) → Mo(NO) + Cp", "eV": {"ωB97M-V": 3.63, "PBE0-D3(BJ)": 3.51, "r²SCAN-D4": 3.41, "B2GP-PLYP-D3(BJ)": 3.81, "CCSD(T)": 3.81}, "agreement": "They agree on its sign, and span 0.40 eV (11% of ωB97M-V's).", "of_which_eV": {"zero-point": -0.19, "spin–orbit": 0.01}}, {"dissociative ionisation": "e⁻ + MoCp(NO) → Mo(NO) + Cp⁺ + 2 e⁻", "eV": {"ωB97M-V": 11.95, "PBE0-D3(BJ)": 11.75, "r²SCAN-D4": 11.61, "B2GP-PLYP-D3(BJ)": 12.0, "CCSD(T)": 12.2}, "agreement": "They agree on its sign, and span 0.59 eV (5% of ωB97M-V's).", "of_which_eV": {"zero-point": -0.11, "spin–orbit": 0.01}, "dissociation_energy_of_MoCp(NO)⁺_into_these_in_ωB97M-V_eV": 5.53}, {"dissociative attachment": "e⁻ + MoCp(NO) → Mo(NO) + Cp⁻", "eV": {"ωB97M-V": 1.85, "PBE0-D3(BJ)": 1.77, "r²SCAN-D4": 1.72, "B2GP-PLYP-D3(BJ)": 1.98, "CCSD(T)": 2.0}, "agreement": "They agree on its sign, and span 0.28 eV (15% of ωB97M-V's).", "of_which_eV": {"zero-point": -0.19, "spin–orbit": 0.01}, "dissociation_energy_of_MoCp(NO)⁻_into_these_in_ωB97M-V_eV": 3.18}]}, {"parts": [{"species": "MoCp", "name": "(cyclopentadienyl)molybdenum", "spins": {"MoCp": "sextet", "MoCp⁺": "triplet", "MoCp⁻": "septet"}, "in_ωB97M-V_eV": {"adiabatic ionisation energy": 5.75, "adiabatic electron affinity": 0.94}}, {"species": "NO", "name": "nitric oxide", "spins": {"NO": "doublet", "NO⁺": "singlet", "NO⁻": "triplet"}, "in_ωB97M-V_eV": {"adiabatic ionisation energy": 9.35, "adiabatic electron affinity": 0.11}}], "thresholds": [{"bond dissociation energy at 0 K": "MoCp(NO) → MoCp + NO", "eV": {"ωB97M-V": 3.12, "PBE0-D3(BJ)": 3.5, "r²SCAN-D4": 3.77, "B2GP-PLYP-D3(BJ)": 3.25, "CCSD(T)": 3.57}, "agreement": "They agree on its sign, and span 0.65 eV (21% of ωB97M-V's).", "of_which_eV": {"zero-point": -0.14, "spin–orbit": -0.02}}, {"dissociative ionisation": "e⁻ + MoCp(NO) → MoCp⁺ + NO + 2 e⁻", "eV": {"ωB97M-V": 8.87, "PBE0-D3(BJ)": 9.29, "r²SCAN-D4": 9.7, "B2GP-PLYP-D3(BJ)": 8.88, "CCSD(T)": 9.34}, "agreement": "They agree on its sign, and span 0.83 eV (9% of ωB97M-V's).", "of_which_eV": {"zero-point": -0.11, "spin–orbit": -0.01}, "dissociation_energy_of_MoCp(NO)⁺_into_these_in_ωB97M-V_eV": 2.45}, {"dissociative ionisation": "e⁻ + MoCp(NO) → MoCp + NO⁺ + 2 e⁻", "eV": {"ωB97M-V": 12.47, "PBE0-D3(BJ)": 13.07, "r²SCAN-D4": 13.36, "B2GP-PLYP-D3(BJ)": 12.59, "CCSD(T)": 12.78}, "agreement": "They agree on its sign, and span 0.89 eV (7% of ωB97M-V's).", "of_which_eV": {"zero-point": -0.11, "spin–orbit": -0.01}, "dissociation_energy_of_MoCp(NO)⁺_into_these_in_ωB97M-V_eV": 6.05}, {"dissociative attachment": "e⁻ + MoCp(NO) → MoCp⁻ + NO", "eV": {"ωB97M-V": 2.18, "PBE0-D3(BJ)": 2.53, "r²SCAN-D4": 2.71, "B2GP-PLYP-D3(BJ)": 2.3, "CCSD(T)": 2.45}, "agreement": "They agree on its sign, and span 0.53 eV (24% of ωB97M-V's).", "of_which_eV": {"zero-point": -0.15, "spin–orbit": 0.0}, "dissociation_energy_of_MoCp(NO)⁻_into_these_in_ωB97M-V_eV": 3.5}, {"dissociative attachment": "e⁻ + MoCp(NO) → MoCp + NO⁻", "eV": {"ωB97M-V": 3.01, "PBE0-D3(BJ)": 3.3, "r²SCAN-D4": 3.47, "B2GP-PLYP-D3(BJ)": 3.19, "CCSD(T)": 3.56}, "agreement": "They agree on its sign, and span 0.55 eV (18% of ωB97M-V's).", "of_which_eV": {"zero-point": -0.17, "spin–orbit": -0.01}, "dissociation_energy_of_MoCp(NO)⁻_into_these_in_ωB97M-V_eV": 4.34}, {"ion pair": "e⁻ + MoCp(NO) → MoCp⁺ + NO⁻ + e⁻", "eV": {"ωB97M-V": 8.76, "PBE0-D3(BJ)": 9.09, "r²SCAN-D4": 9.4, "B2GP-PLYP-D3(BJ)": 8.82, "CCSD(T)": 9.33}, "agreement": "They agree on its sign, and span 0.64 eV (7% of ωB97M-V's).", "of_which_eV": {"zero-point": -0.14, "spin–orbit": -0.01}}]}], "notes": ["Some or all of the channels that give an ion of Mo(NO) are missing here, and they may need much less than those given."]}, "structures": [{"species": "MoCp(NO)", "spin": "triplet", "⟨S²⟩_in_ωB97M-V": 2.17, "spins_relaxed": ["singlet", "triplet", "quintet"], "electronic_energies_of_other_low_spins_over_this_one_eV": {"singlet": {"ωB97M-V": 0.12, "PBE0-D3(BJ)": 0.18, "r²SCAN-D4": 0.18, "B2GP-PLYP-D3(BJ)": -0.89}, "quintet": {"ωB97M-V": 0.33, "PBE0-D3(BJ)": 0.36, "r²SCAN-D4": 0.44, "B2GP-PLYP-D3(BJ)": 0.23}}, "starts_relaxed": {"by the learned potential": 78, "by DFT": 3}, "in_ωB97X-D3(BJ)": {"parts": [{"part": "Mo", "count": 1, "Hirshfeld_charge_e": 0.45, "Hirshfeld_spin": 2.11}, {"part": "Cp", "count": 1, "distances_Å": {"Mo–C": [2.284, 2.285, 2.383, 2.385, 2.413]}, "Hirshfeld_charge_e": -0.08, "Hirshfeld_spin": 0.23}, {"part": "NO", "count": 1, "distances_Å": {"Mo–N": 1.772}, "Hirshfeld_charge_e": -0.37, "Hirshfeld_spin": -0.34}], "angles_degrees": {"Cp–Mo–N": [134]}, "zero_point_energy_eV": 2.512, "atoms_Å": "Mo 0.000 0.000 0.000; C 1.493 -1.673 -0.441; C 1.766 -0.699 -1.442; C 2.229 0.479 -0.790; C 2.293 0.226 0.609; C 1.820 -1.098 0.835; H 1.142 -2.691 -0.608; H 1.636 -0.829 -2.517; H 2.518 1.408 -1.283; H 2.635 0.924 1.374; H 1.759 -1.607 1.796; N -1.410 -0.781 0.735; O -2.323 -1.349 1.242"}}, {"species": "MoCp(NO)⁺", "spin": "doublet", "⟨S²⟩_in_ωB97M-V": 1.17, "spins_relaxed": ["doublet", "quartet", "sextet"], "starts_relaxed": {"by the learned potential": 60, "by DFT": 7}, "in_ωB97X-D3(BJ)": {"parts": [{"part": "Mo", "count": 1, "Hirshfeld_charge_e": 0.75, "Hirshfeld_spin": 1.58}, {"part": "Cp", "count": 1, "distances_Å": {"Mo–C": [2.233, 2.235, 2.285, 2.294, 2.338]}, "Hirshfeld_charge_e": 0.32, "Hirshfeld_spin": 0.12}, {"part": "NO", "count": 1, "distances_Å": {"Mo–N": 1.815}, "Hirshfeld_charge_e": -0.07, "Hirshfeld_spin": -0.7}], "angles_degrees": {"Cp–Mo–N": [122]}, "zero_point_energy_eV": 2.545, "atoms_Å": "Mo 0.000 0.000 0.000; C 0.924 -0.164 -2.141; C 0.812 -1.461 -1.570; C -0.565 -1.726 -1.300; C -1.316 -0.576 -1.712; C -0.390 0.383 -2.219; H 1.846 0.323 -2.462; H 1.641 -2.137 -1.349; H -0.977 -2.648 -0.887; H -2.400 -0.465 -1.666; H -0.648 1.377 -2.591; N -1.300 -0.315 1.226; O -2.235 -0.647 1.817"}}, {"species": "MoCp(NO)⁻", "spin": "quartet", "⟨S²⟩_in_ωB97M-V": 3.86, "spins_relaxed": ["doublet", "quartet", "sextet"], "electronic_energies_of_other_low_spins_over_this_one_eV": {"doublet": {"ωB97M-V": 0.47, "PBE0-D3(BJ)": 0.45, "r²SCAN-D4": 0.36, "B2GP-PLYP-D3(BJ)": 0.35, "note": "This is a mixture of spins (⟨S²⟩ is 1.29 in ωB97M-V), so the pure doublet's gap may differ much."}}, "starts_relaxed": {"by the learned potential": 60, "by DFT": 6}, "in_ωB97X-D3(BJ)": {"parts": [{"part": "Mo", "count": 1, "Hirshfeld_charge_e": 0.14, "Hirshfeld_spin": 2.9}, {"part": "Cp", "count": 1, "distances_Å": {"Mo–C": [2.461, 2.461, 2.482, 2.482, 2.489]}, "Hirshfeld_charge_e": -0.49, "Hirshfeld_spin": 0.33}, {"part": "NO", "count": 1, "distances_Å": {"Mo–N": 1.75}, "Hirshfeld_charge_e": -0.66, "Hirshfeld_spin": -0.22}], "angles_degrees": {"Cp–Mo–N": [152]}, "zero_point_energy_eV": 2.451, "atoms_Å": "Mo 0.000 0.000 0.000; C 1.751 -1.623 -0.595; C 1.900 -0.538 -1.503; C 2.291 0.610 -0.758; C 2.395 0.231 0.610; C 2.058 -1.147 0.712; H 1.457 -2.641 -0.853; H 1.737 -0.578 -2.581; H 2.487 1.603 -1.165; H 2.678 0.885 1.436; H 2.039 -1.737 1.629; N -1.626 -0.395 0.512; O -2.760 -0.698 0.878"}}], "notes_on_the_results": {"doubts": ["ωB97M-V is 0.57 eV from CCSD(T) for e⁻ + MoCp(NO) → MoCp⁺ + NO⁻ + e⁻ (and over 0.35 eV for 3 more thresholds), so the main value is unsure.", "CCSD(T) is unsure, since its triples move it by 0.78 eV for MoCp(NO) → MoCp + NO (and over 0.6 eV for 3 more thresholds).", "The methods disagree on the spin of MoCp(NO): the singlet is lower in B2GP-PLYP-D3(BJ), by up to 0.89 eV. The relaxed MoCp(NO) is taken as the triplet in every method.", "In ωB97M-V, MoCp(NO) is a mixture of spins (⟨S²⟩ is 2.17, against 2.00 for a pure triplet), and no energy is corrected for that.", "In ωB97M-V, MoCp(NO)⁺ is a mixture of spins (⟨S²⟩ is 1.17, against 0.75 for a pure doublet), and no energy is corrected for that.", "In the reference determinant of B2GP-PLYP-D3(BJ), MoCp(NO)⁻ is a mixture of spins (⟨S²⟩ is 4.37, against 3.75 for a pure quartet), which makes B2GP-PLYP-D3(BJ) less sure.", "In ωB97M-V, Mo(NO) is a mixture of spins (⟨S²⟩ is 4.32, against 3.75 for a pure quartet), and no energy is corrected for that.", "In ωB97M-V, MoCp(NO)⁺ at the neutral's structure is a mixture of spins (⟨S²⟩ is 1.41, against 0.75 for a pure doublet), and no energy is corrected for that.", "In the reference determinant of B2GP-PLYP-D3(BJ), MoCp(NO)⁻ at the neutral's structure is a mixture of spins (⟨S²⟩ is 4.44, against 3.75 for a pure quartet), which makes B2GP-PLYP-D3(BJ) less sure.", "In ωB97M-V, MoCp(NO) at the anion's structure is a mixture of spins (⟨S²⟩ is 2.44, against 2.00 for a pure triplet), and no energy is corrected for that."]}, "run_times": ["search over shapes, conformers and spins, with the learned potential OrbMol-v2, 3 runs (3 to 13 atoms): 13 to 93 s each on 4 vCPUs (AMD EPYC).", "ωB97X-D3(BJ) relaxations of a neutral species, with its vibrations, and its single points in four functionals and with spin–orbit coupling, and its ions at that structure, its Hartree–Fock orbitals and its dipole in small fields, in PySCF, 2 runs (11 to 13 atoms): 1,781 to 2,526 s each on 8 vCPUs (AMD EPYC).", "CCSD(T) in a quadruple-zeta basis, in PySCF, 6 runs (13 atoms): 2,592 to 8,609 s each on 32 vCPUs (AMD EPYC, Intel Xeon).", "search over the ions' shapes, conformers and spins, with the learned potential OrbMol-v2, 3 runs (10 to 13 atoms): 28 to 140 s each on 4 vCPUs (AMD EPYC, Intel Xeon).", "ωB97X-D3(BJ) relaxations of a cation, with its vibrations, and its single points in four functionals and with spin–orbit coupling, in PySCF, 2 runs (11 to 13 atoms): 1,330 to 1,416 s each on 8 vCPUs (AMD EPYC).", "ωB97X-D3(BJ) relaxations of an anion, with its vibrations, and its single points in four functionals and with spin–orbit coupling, in PySCF, 2 runs (11 to 13 atoms): 2,140 to 2,725 s each on 8 vCPUs (AMD EPYC).", "ωB97X-D3(BJ) relaxations of a neutral species, with its vibrations, and its single points in four functionals and with spin–orbit coupling, in PySCF (3 atoms): 205 s on 4 vCPUs (Intel Xeon).", "CCSD(T) in a quadruple-zeta basis, in PySCF, 4 runs (3 to 10 atoms): 145 to 487 s each on 8 vCPUs (AMD EPYC, Intel Xeon).", "ωB97X-D3(BJ) relaxations of a neutral species, with its vibrations, and its single points in four functionals and with spin–orbit coupling, and its ions at that structure, its Hartree–Fock orbitals and its dipole in small fields, in PySCF, 2 runs (2 to 10 atoms): 32 to 519 s each on 4 vCPUs (AMD EPYC).", "ωB97X-D3(BJ) relaxations of a cation, with its vibrations, and its single points in four functionals and with spin–orbit coupling, in PySCF, 2 runs (2 to 10 atoms): 20 to 537 s each on 4 vCPUs (AMD EPYC).", "ωB97X-D3(BJ) relaxations of an anion, with its vibrations, and its single points in four functionals and with spin–orbit coupling, in PySCF, 2 runs (2 to 10 atoms): 55 to 441 s each on 4 vCPUs (AMD EPYC).", "CCSD(T) in a quadruple-zeta basis, in PySCF, 6 runs (11 atoms): 1,171 to 2,274 s each on 16 vCPUs (AMD EPYC, Intel Xeon).", "CCSD(T) in a quadruple-zeta basis, in PySCF, 3 runs (2 atoms): 9 to 22 s each on 4 vCPUs (AMD EPYC)."]}